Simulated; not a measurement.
{"formula": "Mg2Mo3O8", "space_group": "P6_3mc", "property": "point defect", "of": {"defect": "interstitial O"}, "method": {"name": "HSE06 supercell at one k-point, with the atoms held where r²SCAN left them after a search in PBEsol, and corrected for its size", "program": "VASP 6.6.1, with our DFT code for the band gap and the permittivities, and pydefect 0.10.1 for the correction"}, "notes": ["Charges from 0 to −2 were calculated, in a supercell of 78 atoms whose images lie 10.0 Å apart. There, at one mean-value k-point, away from Γ, VASP relaxed eight defect structures with PBEsol, and then, with r²SCAN, the best at each charge that the defect held. A relaxation stops, often at its first step in the second functional, once it is predicted to gain under 4 meV more in the first or 8 meV in the second, and that gain is counted. One that runs out of steps may have up to 50 meV left. The size correction (after Kumagai and Oba) uses a static permittivity of 7 to 21 by axis.", "Each charge's spin was chosen at a k-point that splits degenerate levels, and in PBEsol unless another came close there, so a higher one may be the true one. Only its likeliest places were calculated, so a lower one may have been missed. Only the nearest neighbours are listed, so longer bonds may be left out.", "The remaining notes are on the crystal's structure and ground state.", "A real form can lie above another if it is made at high pressure or temperature. DFT can also misrank two forms, as r²SCAN puts rutile above anatase, and hcp Co above bcc."], "caution": "Some of these results are doubtful; see the notes after them.", "structure": {"cell": {"a": 5.752, "c": 10.338}, "sites": [["Mg", "2b", "1/3", "2/3", 0], ["Mg", "2b", "1/3", "2/3", 0.3947], ["Mo", "6c", 0.1826, 0.8174, 0.6799], ["O", "2a", 0, 0, 0.0836], ["O", "2b", "1/3", "2/3", 0.8172], ["O", "6c", 0.1688, 0.8312, 0.2729], ["O", "6c", 0.4836, 0.5164, 0.5492]], "relaxed_in": "r²SCAN", "starting_structure": "a calculated one from the Materials Project"}, "values": {"host_band_gap_eV": 1.9, "stable_charges": [0, -1, -2], "further_charges_may_be_stable": true, "transition_levels": [{"charges": "0/-1", "above_valence_band_eV": 1.12, "below_conduction_band_eV": 0.78}, {"charges": "-1/-2", "above_valence_band_eV": 1.68, "below_conduction_band_eV": 0.23}]}, "ground_state": {"method": "r²SCAN", "program": "our DFT code", "energy_above_hull_meV_per_atom": 59, "magnetic_order": "none"}, "notes_on_the_results": {"notes": ["VASP then ran HSE06 on three of the defect's structures and on the perfect cell, with the atoms held. Those are the states that were stable in r²SCAN or might become so, and the hybrid hasn't tested any other charge. The valence-band top is the perfect cell's highest level, moved by r²SCAN's step from its k-point to the true top, and the gap of 1.9 eV is HSE06's by our DFT code.", "As the Fermi level rises through the gap, the defect's charge goes from 0 to −1, then −2. (0/−1) lies 1.12 eV above the valence-band top and 0.78 eV below the conduction-band bottom. (−1/−2) lies 1.68 eV above the valence-band top and 0.23 eV below the conduction-band bottom. No positive state was found to be stable in the gap.", "Counting from the valence-band top, the study from r²SCAN's energies, in the same gap, has (0/−1) at 1.18 eV; (−1/−2) at 1.59 eV.", "At a charge of −2, it has 1 Mo at 1.84 Å and 1 Mg at 2.06 Å. At a charge of −1, with one unpaired electron and 81% of the atoms' spin on three Mo and one O, it has 1 Mo at 1.81 Å and 1 Mg at 2.06 Å. At a charge of 0, it has 1 Mo at 1.79 Å and 1 Mg at 2.05 Å.", "At a charge of −1, HSE06 leaves a force of 0.9 eV/Å, net of any in the perfect cell, on an atom, so that state might gain up to some tenths of an eV by relaxing.", "No run was made at a positive charge, since the search stops where PBEsol shows no level of the defect's own for more holes, so such a state isn't ruled out. That near the conduction-band bottom, and at so high a charge, (−1/−2) may not lie in the gap at all, given the error of the correction for the cell's size. Not every starting structure settled in the search for a distortion that traps a hole at a charge of −2, so a lower state at a charge of −1 may have been missed.", "In the study in r²SCAN, the last electron at a charge of −2 is bound hardly more deeply, if at all, than one that traps itself in the perfect crystal, which gains 0.31 eV with its self-interaction avoided. So it may belong or pass to the host, and that charge may not be stable.", "The remaining notes are on the crystal's structure and ground state.", "The crystal lies 59 meV per atom above another structure of this formula, one from our own calculations in space group P6_3mc too but with its atoms arranged differently.", "At its size, the gap in r²SCAN is typically 20 to 40% too narrow, by our tests, and can be under half the real one."], "on_the_method": {"known_error": "This sort of defect wasn't checked systematically, but donors' levels deeper than 0.1 eV were 0.3 eV from measured ones on average, and anion vacancies' 0.5 eV."}}, "run_times": {"this_property": ["Our DFT code, r²SCAN single point (26 atoms, 48 k-points): 7 s on 4 vCPUs (AMD EPYC).", "Our DFT code, HSE06 single point with band energies (26 atoms, 75 k-points, bands at 2 k-points): 2.0 min on 16 vCPUs (AMD EPYC).", "Our DFT code, r²SCAN single point with band energies (26 atoms, 75 k-points, bands at 4 k-points): 11 s on 4 vCPUs (AMD EPYC).", "Our DFT code, r²SCAN DFPT Γ-point phonons, permittivity and Born charges with their ground state (26 atoms, 108 k-points, further k-points of its own for the field's response): 1.9 min on 16 vCPUs (AMD EPYC).", "pydefect, finite-size charge corrections, 7 runs: 2 s each on 4 vCPUs (AMD EPYC), summing to 14 s.", "Its runs, timed or not, include those on the perfect crystal, and the semilocal search for the defect's structures."]}}